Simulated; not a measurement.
{"formula": "Cs2Li2TiO4", "space_group": "P-1", "property": "Seebeck coefficient against doping and temperature", "of": {"carriers": "electrons"}, "method": {"name": "Boltzmann equation at a constant relaxation time, on HSE06's bands with spin–orbit coupling, as our own script fitted them to its levels and r²SCAN's", "program": "The DFT code and BoltzTraP2 26.3.1", "known_error": "In our only tests with gaps over 1 eV in r²SCAN, on three oxides and TiCoSb, whose gaps reach 2.2 eV, it fell short of all 14 measured coefficients, typically by a third. Our checks add no k-points between the lines that a note describes, so a value can occasionally be off by several times what they show, above all where many bands cross near an edge, as in a supercell."}, "notes": ["Each mass is that of one parabolic band with as many electrons and the same conductivity or Seebeck coefficient.", "The values without an axis are for grains of all orientations side by side. In so low a symmetry the axes are the conductivity's principal ones, which are found anew at each doping and temperature.", "While one sign of carrier conducts, the coefficient depends on how the relaxation time changes with energy, and not on its length. The second set of values has scattering in proportion to the density of states, which in doped crystals missed measurements by more, nearly always falling short, and sometimes had the wrong sign.", "The highest power factor is sought among the dopings of 10¹⁷ to 10²¹ per cm³ that give the coefficient the carriers' own sign, and leave the Fermi level within 0.5 eV of the gap.", "Doping only moves the Fermi level in the static crystal's bands, which is crude at 10²¹ per cm³. Phonon drag and polarons are left out, and whether the crystal can be so doped or so heated isn't calculated.", "The remaining notes are on the crystal's structure and ground state.", "In a wide-gap oxide of Ti, V, Nb, Ta, Mo or W, the gap in r²SCAN is typically 0 to 15% below the measured edge of absorption, by our tests."], "structure": {"cell": {"a": 5.795, "b": 5.903, "c": 9.387, "alpha": 83.46, "beta": 74.31, "gamma": 86.66}, "sites": [["Cs", "2i", 0.0308, 0.1474, 0.2831], ["Cs", "2i", 0.2831, 0.7262, 0.0147], ["Li", "2i", 0.1932, 0.5846, 0.4248], ["Li", "2i", 0.4299, 0.1793, 0.4402], ["Ti", "2i", 0.36, 0.3189, 0.7099], ["O", "2i", 0.13, 0.3619, 0.6047], ["O", "2i", 0.2389, 0.2047, 0.8987], ["O", "2i", 0.4038, 0.8626, 0.4021], ["O", "2i", 0.4767, 0.4265, 0.291]], "relaxed_in": "r²SCAN", "starting_structure": "a calculated one from the Materials Project"}, "values": {"net_doping_per_cm3": [1e+18, 1e+19, 1e+20, 1e+21], "seebeck_coefficient_microvolt_per_K": {"300 K": [-422, -230, -80, -16], "600 K": [-515, -319, -142, -37], "900 K": [-571, -374, -187, -59]}, "seebeck_coefficient_with_scattering_by_density_of_states_microvolt_per_K": {"300 K": [-374, -185, -49, 11], "600 K": [-461, -266, -94, 24], "900 K": [-511, -314, -128, 20]}, "seebeck_coefficient_by_axis_microvolt_per_K": {"best conducting": {"300 K": [-423, -231, -83, -23], "600 K": [-519, -323, -148, -45], "900 K": [-578, -381, -196, -65]}, "second": {"300 K": [-422, -230, -81, -16], "600 K": [-516, -320, -143, -38], "900 K": [-572, -375, -189, -60]}, "third": {"300 K": [-420, -228, -76, 18], "600 K": [-507, -311, -130, -4], "900 K": [-554, -356, -166, -31]}}, "conductivity_over_relaxation_time_1e18_per_ohm_m_s": {"300 K": [0.048, 0.48, 4.4, 25], "600 K": [0.045, 0.45, 4.2, 24], "900 K": [0.041, 0.41, 3.8, 22]}, "conductivity_over_relaxation_time_by_axis_1e18_per_ohm_m_s": {"best conducting": {"300 K": [0.062, 0.62, 5.8, 42], "600 K": [0.059, 0.59, 5.7, 40], "900 K": [0.056, 0.55, 5.3, 36]}, "second": {"300 K": [0.044, 0.44, 4.1, 25], "600 K": [0.042, 0.41, 3.9, 24], "900 K": [0.038, 0.38, 3.6, 21]}, "third": {"300 K": [0.038, 0.37, 3.3, 8.7], "600 K": [0.034, 0.33, 3.0, 9.4], "900 K": [0.029, 0.29, 2.6, 9.6]}}, "fermi_level_above_the_conduction_band_bottom_eV": {"300 K": [-0.06, 0.0, 0.12, 0.46], "600 K": [-0.18, -0.06, 0.1, 0.44], "900 K": [-0.33, -0.14, 0.07, 0.41]}, "conductivity_mass_in_electron_masses": {"300 K": [0.59, 0.59, 0.64, 1.1], "600 K": [0.63, 0.63, 0.67, 1.2], "900 K": [0.69, 0.69, 0.74, 1.3]}, "seebeck_mass_in_electron_masses": {"300 K": [0.57, 0.57, 0.6, 0.53], "600 K": [0.59, 0.59, 0.61, 0.62], "900 K": [0.61, 0.61, 0.62, 0.67]}, "highest_power_factor_over_relaxation_time_1e10_W_per_m_K2_s": {"300 K": 3.1, "600 K": 8.5, "900 K": 14}, "doping_at_that_power_factor_per_cm3": {"300 K": 4e+19, "600 K": 1e+20, "900 K": 2e+20}, "seebeck_coefficient_at_that_power_factor_microvolt_per_K": {"300 K": -130, "600 K": -139, "900 K": -152}, "gap_of_these_bands_eV": 5.58}, "ground_state": {"method": "r²SCAN", "program": "dft", "energy_above_hull_meV_per_atom": 0, "magnetic_order": "none"}, "notes_on_the_results": {"notes": ["The bands are r²SCAN's, corrected by a fit to HSE06's own levels at 38 k-points. Near the edges the fit misses a point that is left out of it by about 6 meV, on average.", "The bands have a gap of 5.58 eV, against a gap of 4.71 eV in r²SCAN with spin–orbit coupling.", "Within 0.3 eV of their bottom, the conduction bands have minima at Γ (one valley).", "The sums count the calculated bands' states within 1.2 eV of the band edges, with BoltzTraP2's limit on the Fermi function's argument (fd._FD_XMAX) set to 60. For the second set, our script finds the mean squared velocity at each energy in bins of 0.005 meV, on up to eight randomly shifted k-meshes.", "BoltzTraP2 interpolated the bands from 1,346 k-points that symmetry leaves distinct, and misses further points near the edges by about 1 meV. The crystal's lattice planes lie up to 9.0 Å apart, so each k-point near a band edge was put on a line of 16 across the zone, at right angles to those planes. As a check, the sums were repeated with lines of half as many, and with a Fourier series that is smoother from one line to the next, each time with other random shifts. That changes the given tables of Seebeck coefficients and conductivities by 2% or less, with a coefficient's size taken as at least 86 μV/K and at most 500."]}, "run_times": {"this_property": ["r²SCAN+SOC single point with band energies, 6 runs (18 atoms, 36 k-points): from 19 s (bands at 7 k-points) to 53 s (bands at 93 k-points) on 16 vCPUs (AMD EPYC), summing to 3.2 min.", "Gaussian-process model of a hybrid's correction to the bands, 3 runs: 1 to 3 s each on 4 vCPUs (Intel Xeon), summing to 6 s.", "HSE06+SOC single point with band energies, 2 runs (18 atoms, 12 k-points, light settings): 1.7 min (bands at 13 k-points) and 2.1 min (bands at 18 k-points) on 16 vCPUs (AMD EPYC).", "r²SCAN+SOC single point with band energies, 11 runs (18 atoms, 36 k-points): from 41 s to 2.3 min (both of those: bands at 104 k-points) on 16 vCPUs (Intel Xeon), summing to 16 min.", "BoltzTraP2, band interpolation and Boltzmann transport, 3 runs (18 atoms, 17 bands): from 27 s (674 irreducible k-points) to 48 s (1,346 irreducible k-points) on 4 vCPUs, summing to 1.8 min.", "BoltzTraP2, band interpolation and search for valleys (18 atoms, 17 bands, 209 irreducible k-points): 5 s on 4 vCPUs (AMD EPYC).", "Together these used 6.3 vCPU-hours."]}}